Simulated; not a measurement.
{"formula": "C16H15NO2S", "space_group": "P-1", "property": "band gap", "method": {"name": "HSE06, without phonons or spin–orbit coupling, but for the values that name the coupling", "program": "dft", "known_error": ""}, "notes": ["HSE06's band edges were sought on its k-mesh, at points where the ground state's bands lie at or near their edges, and where its own levels pointed to a narrower gap. So a place that symmetry doesn't fix is usually taken from those bands, and is only rough.", "Coordinates of k are in the reciprocal axes of the conventional cell."], "structure": {"cell": {"a": 6.842, "b": 9.229, "c": 10.522, "alpha": 102.41, "beta": 96, "gamma": 91.77}, "sites": [["C", "2i", 0.0053, 0.2683, 0.3485], ["C", "2i", 0.0086, 0.0997, 0.3251], ["C", "2i", 0.1603, 0.6744, 0.5711], ["C", "2i", 0.188, 0.1419, 0.7591], ["C", "2i", 0.1897, 0.977, 0.7369], ["C", "2i", 0.2246, 0.2075, 0.8927], ["C", "2i", 0.2238, 0.3618, 0.9139], ["C", "2i", 0.2509, 0.0875, 0.9629], ["C", "2i", 0.2522, 0.6288, 0.0239], ["C", "2i", 0.2584, 0.4791, 0.0314], ["C", "2i", 0.2891, 0.7411, 0.1356], ["C", "2i", 0.3024, 0.4443, 0.1541], ["C", "2i", 0.3333, 0.7054, 0.2571], ["C", "2i", 0.3399, 0.5572, 0.2656], ["C", "2i", 0.3589, 0.7461, 0.6384], ["C", "2i", 0.3596, 0.915, 0.6623], ["H", "2i", 0.0124, 0.6988, 0.7458], ["H", "2i", 0.0422, 0.0675, 0.419], ["H", "2i", 0.1212, 0.0579, 0.2624], ["H", "2i", 0.1478, 0.3173, 0.3988], ["H", "2i", 0.1319, 0.7008, 0.4746], ["H", "2i", 0.162, 0.5534, 0.5551], ["H", "2i", 0.2194, 0.6593, 0.9301], ["H", "2i", 0.2847, 0.8559, 0.1265], ["H", "2i", 0.3076, 0.3288, 0.1605], ["H", "2i", 0.3419, 0.9503, 0.5688], ["H", "2i", 0.3637, 0.793, 0.3448], ["H", "2i", 0.375, 0.5292, 0.36], ["H", "2i", 0.392, 0.7142, 0.7324], ["H", "2i", 0.4779, 0.7073, 0.5796], ["H", "2i", 0.4981, 0.9661, 0.7169], ["O", "2i", 0.2269, 0.9561, 0.8723], ["O", "2i", 0.2866, 0.0896, 0.0784], ["N", "2i", 0.1584, 0.2273, 0.6748], ["S", "2i", 0.1739, 0.4003, 0.7613]], "relaxed_in": "r²SCAN+rVV10", "starting_structure": "a measured one from the Crystallography Open Database"}, "values": {"band_gap_eV": 3.59, "gap_type": "indirect", "valence_top_at": "zone-boundary point k = (0, 0.5, 0)", "conduction_bottom_at": "near k = (0.39, 0.33, 0.28)", "least_direct_gap_eV": 3.65, "least_direct_gap_at": "zone-boundary point k = (0, 0.5, 0)", "band_gap_with_spin_orbit_eV": 3.59}, "ground_state": {"method": "r²SCAN+rVV10", "program": "dft", "energy_above_hull_meV_per_atom": 177, "band_gap_eV": 2.94, "magnetic_order": "none"}, "notes_on_the_results": {"notes": ["Spin–orbit coupling doesn't change the gap in r²SCAN on this structure, and so is taken not to change HSE06's.", "The remaining notes are on the crystal's structure and ground state.", "Its volume ends 7% smaller than in the measured structure from which it began. The calculation leaves out thermal and zero-point expansion."]}, "run_times": {"this_property": ["HSE06 single point with band energies (70 atoms, 18 k-points, bands at 7 k-points): 63 s on 32 vCPUs (Intel Xeon).", "r²SCAN single point, 2 runs (70 atoms): 19 s (18 k-points) and 51 s (72 k-points) on 16 vCPUs (Intel Xeon).", "r²SCAN single point with band energies, 2 runs (70 atoms, 18 k-points): 34 s (bands at 54 k-points) and 35 s (bands at 96 k-points) on 16 vCPUs (Intel Xeon).", "r²SCAN+SOC single point with band energies (70 atoms, 18 k-points, with a search for the band edges over many further k-points): 45 s on 16 vCPUs (Intel Xeon).", "Together these used 83 vCPU-minutes.", "Of these, the runs added for a study of the band edges with spin–orbit coupling (methods run: r²SCAN, r²SCAN+SOC) used 49 vCPU-minutes.", "A calculation may also rest on runs that weren't added for it."]}}